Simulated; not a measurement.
{"formula": "Ag2PdAlF6", "space_group": "P-1", "property": "magnetic ground state among collinear orders", "method": {"name": "r²SCAN", "program": "dft", "known_error": "On insulators without a U in our tests, it told rightly whether a magnet has a net moment or is an antiferromagnet in 124 of 135, missed measured ordered moments by 0.4 μB on average, and gave an order to 9 of 22 that really have none. Its competing phases and elements may have used any of our builds. Put on one zero, their energies agreed within 0.13 meV per atom in nine of ten, but about one magnetic run in fifty ended in another state."}, "notes": ["The moments are spins alone, and a site's is that within a sphere whose radius is about 0.4 of its atom's shortest bond.", "A label such as F1 counts that element's sites, in the structure's order."], "caution": "Some of these results are doubtful; see the notes after them.", "structure": {"cell": {"a": 5.101, "b": 5.279, "c": 5.475, "alpha": 65.44, "beta": 73.57, "gamma": 88.71}, "sites": [["Ag", "2i", 0.1974, 0.8092, 0.4822], ["Pd", "1a", 0, 0, 0], ["Al", "1e", 0.5, 0.5, 0], ["F", "2i", 0.2471, 0.38, 0.8864], ["F", "2i", 0.2519, 0.4306, 0.3302], ["F", "2i", 0.4041, 0.8567, 0.8419]], "relaxed_in": "r²SCAN", "starting_structure": "a calculated one from the Alexandria database"}, "values": {"magnetic_order": "antiferromagnetic", "kind_of_order_is_decided_in_this_method": true, "net_moment_μB_per_formula_unit": 0.0, "site_moments_μB": {"Pd": [0.81, -0.81], "F1": [0.03, -0.03], "F3": [0.04, -0.04]}, "list_of_orders": [{"order": "the ground state's order (spins opposed in none of the Pd–Pd pairs at 5.10 Å, all at 5.28 Å and all at 5.48 Å)", "energy_meV_per_magnetic_atom": -0.7}, {"order": "spins opposed in none of the Pd–Pd pairs at 5.10 Å, none at 5.28 Å and all at 5.48 Å", "energy_meV_per_magnetic_atom": -0.7}, {"order": "spins opposed in none of the Pd–Pd pairs at 5.10 Å, all at 5.28 Å and none at 5.48 Å", "energy_meV_per_magnetic_atom": -0.4}, {"order": "spins opposed in all of the Pd–Pd pairs at 5.10 Å, all at 5.28 Å and all at 5.48 Å", "energy_meV_per_magnetic_atom": -0.4}, {"order": "parallel spins", "energy_meV_per_magnetic_atom": 0}]}, "ground_state": {"method": "r²SCAN", "program": "dft", "energy_above_hull_meV_per_atom": 60}, "notes_on_the_results": {"notes": ["By their coarse meshes of k-points, the list's energies can be several meV off.", "Spins are parallel out to 5.10 Å, and opposed in all of the Pd–Pd pairs at 5.28 Å and in all at 5.48 Å. The spins form alternating (011) layers, 4.4 Å apart.", "This is the lowest state found from ten collinear starts. The list's distances and energies, per Pd, are from rougher runs with fewer k-points, on the structure relaxed from parallel spins. With the full k-points, and relaxed only where that promised a gain, this state lies 0.7 meV per Pd below parallel spins. Relaxing this order promised next to no gain, so its structure is the one to which the parallel start relaxed. The list leaves out further states, from +0.3 up.", "Without a U, the gap in r²SCAN of a compound with moments on an open d shell can be several times too narrow."]}}